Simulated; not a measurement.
{"property": "binding energies and charge levels of a defect pair", "host": "SiGe, ordered as zinc blende (the real alloy is random)", "formula": "SiGe", "space_group": "F-43m", "defect": "C on a site of Si next to C on a site of Si", "symbol": "C_Si–C_Si", "method": "The defects' values and the gaps are calculated by DFT, and not measured. The main ones are the hybrid HSE06's, with r²SCAN's beside them where those were obtained. The program is the DFT code, a plane-wave PAW code, at 420 eV, with one mean-value k-point in each supercell. In every functional the cell is held at r²SCAN's lattice, and the host's sites and the distances between them are r²SCAN's. At each charge r²SCAN relaxed many starts in the small cell (sites, bonds made or broken, spins and random moves), and the best of those in the main cell. HSE06 then relaxed the best few at the charges that might be stable, with further starts where a carrier might settle on one atom. In the main cell the lowest states' energies add r²SCAN's change from that k-point to a 2×2×2 mesh. Charged cells have Kumagai and Oba's correction (Phys. Rev. B 89, 195205), by our own code, with the static permittivity. Band edges are the perfect crystal's in the same functional, a hybrid's from a coarse mesh plus r²SCAN's change to a fine one, and they aren't shifted to the measured gap. As a check of the size, r²SCAN's lowest structures were relaxed again in the large cell. There is no spin–orbit coupling, dispersion term or vibrational energy. Each run's spin is collinear and fixed. Open shells with no net spin were tried only on dangling bonds in a covalent crystal, or where some moments had turned over by themselves. Holes on separate anions were mostly tried only with parallel spins, so their net spin is undecided.", "known_error": "Against 60 measured levels of pairs, most of them in Si and none a deep one in an oxide, this method's HSE06 missed by 0.09 eV on average and by at most 0.42, so close levels or spins may be in the wrong order, and 14 of the 60 came out metastable or at or beyond a band's edge. Against 18 measured binding energies HSE06 missed by 0.21 eV on average and by at most 0.74, nearly always binding too strongly. Other functionals' values weren't checked against measurements. Levels in wide-gap oxides and nitrides are probably less sure, since they move with the share of exact exchange. The large cell moved about 95% of r²SCAN's levels and bindings by 0.09 eV or less, though it tends to move a layered host's further. Searching 61 defects again, with three times the random moves, found a lower state in HSE06 for 5 of them, by 0.2 to 0.5 eV, and at 7 of 183 stable charges.", "definitions": "The two parts are nearest neighbours of their kinds of site, and an interstitial lies beside its partner or on an atom beside it. A binding energy is the separate parts' energy less the pair's, so it's positive where they attract. At a fixed charge the parts share it in the cheapest way that their counted states allow, which may leave a hole (h⁺) or an electron (e⁻) to the crystal. At a given Fermi level each has its own stable charge, and electrons come and go at that level. A neutral defect is the lowest of its neutral state and its charged ones with their carriers given to the crystal, at the band's edge or self-trapped. Each charge has the lowest sites, shape and spin that were found for it, so a level may join states on unlike sites. Levels are thermodynamic. Stable charges, structures and unlabelled values are HSE06's. A level at or just beyond an edge is of a localised state, and may lie inside the real gap, above all where HSE06's is too narrow. Another functional's values are for the same charges, from its own valence band, and may lie outside its own gap. They're left out where no such state was obtained in it, or its lowest isn't counted. A state isn't counted if a carrier has over 30% of its weight spread on the far half of the atoms, so shallow, hydrogen-like levels are missing, and such a donor or acceptor shows as charged across the gap. Nor is one in which the host breaks down at an extreme charge, by joining its anions with more holes than the parts bring or by further atoms leaving their sites, though most that have a milder charge's shape do count, as do most pairs with v_O at +2. Such states weren't searched in full. A state's energy is its cell's less the perfect cell's, with its electrons exchanged at the valence band's top and no reservoir for its atoms. Its nearest atoms are in Å from its middle. An atom's moment is the spin in its share of the cell, which can be a neighbour's dangling bond's. A small v is a vacancy.", "notes_with_values_in_HSE06_unless_they_name_another_method": ["Some of these results are doubtful; see the notes after them."], "band_gap_eV": {"HSE06": 1.1, "r2SCAN": 0.77}, "binding_energies": {"at_fixed_charge": [{"reaction": "C_Si(0) + C_Si(0) → C_Si–C_Si(0)", "binding_eV": {"HSE06": -0.18, "r2SCAN": -0.16, "r2SCAN_in_the_large_cell": -0.14}}], "by_fermi_level_in_HSE06": [{"fermi_level": "the valence band's top", "reaction": "C_Si(0) + C_Si(0) → C_Si–C_Si(0)", "binding_eV": {"HSE06": -0.18}}, {"fermi_level": "mid-gap", "reaction": "C_Si(0) + C_Si(0) → C_Si–C_Si(0)", "binding_eV": {"HSE06": -0.18}}, {"fermi_level": "the conduction band's bottom", "reaction": "C_Si(0) + C_Si(0) → C_Si–C_Si(0)", "binding_eV": {"HSE06": -0.18}}], "between_neutral_defects_in_HSE06": {"binding_eV": {"HSE06": -0.18}, "with_their_carriers_in_the_crystal": []}, "further_apart_in_r2SCAN": {"charge": 0, "about": "Some pairings beyond nearest neighbours, on the nearest pair's kinds of site, each relaxed once at its spin, with no search. A negative energy means that it's bound more strongly.", "pairings": [{"sites_apart_Å": 5.55, "energy_above_the_nearest_pair_eV": {"r2SCAN": -0.15}}]}}, "stable_charges_in_HSE06": [0], "charge_transition_levels": [], "parts_alone": {"C_Si": {"stable_charges_in_HSE06": [0], "charge_transition_levels": []}}, "states": [{"method": "HSE06, with r²SCAN's change to the finer mesh in its energy", "charge": 0, "stable_for_fermi_levels_eV": [0.0, 1.1], "net_spin_μB": 0, "structure": "One C lies on a 4-fold site of Si, with 4 Ge at 2.08 to 2.16 Å. One C lies on a 4-fold site of Si, with 4 Ge at 2.08 to 2.15 Å. Those two atoms are 3.70 Å apart.", "energy_eV": {"HSE06": 775.565}, "of_which_Kumagai_Oba_correction_eV": 0, "nearest_atoms": ["C -1.31 1.31 0.00", "C 1.31 -1.31 0.00", "Ge 0.17 -2.58 -1.19", "Ge 2.58 -0.17 -1.19", "Ge -2.57 0.17 -1.19", "Ge -0.17 2.57 -1.19", "Ge -2.53 2.53 1.22", "Ge 2.54 -2.54 1.22", "Ge 0.00 0.00 1.11"]}, {"method": "HSE06", "charge": -1, "stable_for_fermi_levels_eV": null, "net_spin_μB": 1, "structure": "One C lies on a 4-fold site of Si, with 4 Ge at 2.08 to 2.14 Å. One C lies on a 4-fold site of Si, with 4 Ge at 2.08 to 2.14 Å. Those two atoms are 3.71 Å apart. No atom near it has a moment of 0.1 μB.", "energy_eV": {"HSE06": 776.827}, "of_which_Kumagai_Oba_correction_eV": 0.12}, {"method": "HSE06", "charge": -2, "stable_for_fermi_levels_eV": null, "net_spin_μB": 0, "structure": "One C lies on a 4-fold site of Si, with 4 Ge at 2.07 to 2.09 Å. One C lies between the sites, with 3 Ge at 1.95 to 1.96 Å. A 4-fold site of Si is empty, 3.96 Å from the C and 1.03 Å from the C. Those two atoms are 3.15 Å apart.", "energy_eV": {"HSE06": 778.711}, "of_which_Kumagai_Oba_correction_eV": 0.442}], "search": {"charges_tried": [-2, -1, 0, 1, 2], "r2SCAN_relaxations_in_the_small_cell": 278, "r2SCAN_relaxations_in_the_main_cell": 14, "HSE06_relaxations": 4}, "host_crystal": {"lattice": "relaxed in r²SCAN", "primitive_cell_Å": ["2.7725 -2.7725 0.0000", "-2.7725 0.0000 -2.7724", "2.7725 2.7725 0.0000"], "atoms_Å": ["Ge 2.7725 2.7725 0.0000", "Si 1.3863 -1.3863 -1.3862"], "static_permittivity_in_r2SCAN_xx_yy_zz": [13.0, 13.0, 13.0], "supercells": {"small": {"atoms": 64, "nearest_image_Å": 11.1}, "main": {"atoms": 216, "nearest_image_Å": 16.6, "matrix": [[3, 6, 3], [3, 0, 3], [3, 0, -3]], "k_point": [0.23, -0.23, -0.25]}, "large": {"atoms": 512, "nearest_image_Å": 22.2}}}, "notes_on_the_results": {"notes_with_values_in_HSE06_unless_they_name_another_method": ["In r²SCAN, at some Fermi levels, the atoms of C_Si–C_Si are lower as another defect of charge -2, which isn't counted. There: One Ge lies on a 4-fold site of Si, with 3 Ge at 2.46 to 2.49 Å and 1 C at 2.84 Å. One C lies 0.60 Å from a 4-fold site of Ge, with 3 Si at 1.86 to 1.89 Å. One C lies on a 4-fold site of Si, with 4 Ge at 2.06 to 2.09 Å.", "C_Si(0) is metastable: in r²SCAN the same atoms are 0.65 eV lower as another defect, which isn't counted and wasn't itself searched. There: One Ge lies 0.33 Å from a 4-fold site of Si, with 1 C at 2.15 Å and 3 Ge at 2.49 Å. One C lies on a 4-fold site of Ge, with 3 Si at 2.00 Å and 1 Ge at 2.15 Å. Those two atoms are 2.15 Å apart."]}, "run_times": ["search of many r²SCAN relaxations, four at a time, in the small cell, 6 runs (64 atoms): 684 to 1,662 s each on 16 vCPUs (AMD EPYC).", "r²SCAN relaxation, in the main cell, 16 runs: 5 to 14 s each on one H100.", "HSE06 band edges, in the primitive cell (2 atoms): 12 s on 32 vCPUs (AMD EPYC).", "r²SCAN band edges, in the primitive cell, 2 runs (2 atoms): 7 to 19 s each on 32 vCPUs (AMD EPYC).", "HSE06 relaxation, in the main cell, 5 runs: 10 to 26 s each on one H100.", "r²SCAN single point, in the main cell on 2×2×2 k-points, 10 runs: 7 to 16 s each on one H100.", "r²SCAN single point, in the main cell, 3 runs: 4 to 6 s each on one H100.", "r²SCAN relaxation, in the large cell, 3 runs: 13 to 27 s each on one H100."]}